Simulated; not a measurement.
{"formula": "Pr2(HPO3)3·H2O", "space_group": "P2_1/c", "property": "point defect", "of": {"defect": "Mg on Pr's site", "site": ["Pr", "4e", 0.317, 0.0791, 0.2676]}, "method": {"name": "HSE06 supercell at one k-point, with the atoms held where r²SCAN left them after a search in PBEsol, and corrected for its size", "program": "VASP 6.6.1, with our DFT code for the band gap and the permittivities, and pydefect 0.10.1 for the correction", "known_error": "Only two deep acceptors' levels were checked, which were 0.06 and 0.13 eV deeper than measured; it binds localised holes less deeply than our study in r²SCAN, by up to 2 eV in the widest gaps."}, "notes": ["The remaining notes are on the crystal's structure and ground state.", "Pr is calculated as trivalent, with its 4f electrons held in the core, so their moment and levels are left out. Its PAW file is pslibrary's, regenerated with an added f projector that was set by agreement with VASP.", "The gap in r²SCAN is usually too narrow, but the 4f levels that are left out, above all Pr's and Tb's, can really lie inside a wide gap, and make the real one narrower still."], "caution": "Some of these results are doubtful; see the notes after them.", "values": {"host_band_gap_eV": 7.43, "stable_charges": [0, -1], "further_charges_may_be_stable": true, "transition_levels": [{"charges": "0/-1", "above_valence_band_eV": 0.91, "below_conduction_band_eV": 6.51}]}, "structure": {"cell": {"a": 9.634, "b": 8.048, "c": 13.611, "beta": 113.51}, "sites": [["Pr", "4e", 0.0903, 0.2129, 0.4619], ["Pr", "4e", 0.317, 0.0791, 0.2676], ["H", "4e", 0.1439, 0.7453, 0.3339], ["H", "4e", 0.2784, 0.0713, 0.8298], ["H", "4e", 0.3053, 0.7294, 0.5213], ["H", "4e", 0.3603, 0.0307, 0.7515], ["H", "4e", 0.5026, 0.6077, 0.4794], ["P", "4e", 0.0446, 0.6159, 0.3289], ["P", "4e", 0.2678, 0.6953, 0.1001], ["P", "4e", 0.4447, 0.2489, 0.0542], ["O", "4e", 0.0571, 0.1682, 0.1142], ["O", "4e", 0.0609, 0.0885, 0.2895], ["O", "4e", 0.1398, 0.0362, 0.8797], ["O", "4e", 0.1444, 0.5641, 0.0446], ["O", "4e", 0.1924, 0.6718, 0.6435], ["O", "4e", 0.3362, 0.1894, 0.1052], ["O", "4e", 0.3447, 0.1165, 0.7973], ["O", "4e", 0.3431, 0.1557, 0.4529], ["O", "4e", 0.4115, 0.6185, 0.181], ["O", "4e", 0.4179, 0.6597, 0.8707]], "relaxed_in": "r²SCAN", "starting_structure": "a measured one from the Crystallography Open Database"}, "ground_state": {"method": "r²SCAN", "program": "our DFT code", "energy_above_hull_meV_per_atom": 29, "magnetic_order_without_4f_moments": "none"}, "notes_on_the_results": {"notes": ["Charges from +3 to −1 were calculated, in a supercell of 160 atoms whose images lie 12.6 Å apart. There, at one mean-value k-point, away from Γ, VASP relaxed 18 defect structures with PBEsol, and then, with r²SCAN, the best at each charge that the defect held. A relaxation stops, often at its first step in the second functional, once it is predicted to gain under 4 meV more in the first or 8 meV in the second, and that gain is counted. One that runs out of steps may have up to 50 meV left. The size correction (after Kumagai and Oba) uses a static permittivity of 6.5 to 7.5 by axis. Of two sites it is on the one that is lowest at a charge of −1, by 0.05 eV in PBEsol. Its other charges were started only there, and on another site its levels may differ.", "VASP then ran HSE06 on two of the defect's structures and on the perfect cell, with the atoms held. Those are the states that were stable in r²SCAN or might become so, and the hybrid hasn't tested any other charge. The valence-band top is the perfect cell's highest level, moved by r²SCAN's step from its k-point to the true top, and the gap of 7.4 eV is HSE06's by our DFT code. The 4f electrons of Pr are held in the core, so any band edge, level or trapping that they would bring is left out.", "As the Fermi level rises through the gap, the defect's charge goes from 0 to −1. (0/−1) lies 0.91 eV above the valence-band top and 6.51 eV below the conduction-band bottom. No positive state was found to be stable in the gap (but no starting structure put a second hole into the first one's distortion).", "Counting from the valence-band top, the study from r²SCAN's energies, in the same gap, has (0/−1) at 1.76 eV. That study's energy at a charge of 0 isn't plain r²SCAN's, whose self-interaction tends to spread a carrier. The trapped hole's energy is taken from its orbital, as calculated in the same structure without that carrier.", "At a charge of −1, it has 5 O at 1.99 to 2.58 Å, where Pr had 8 O at 2.35 to 2.64 Å, and lies 0.7 Å off the site. At a charge of 0, with one unpaired electron and 87% of the atoms' spin on two O, it has 6 O at 2.01 to 2.28 Å, where Pr had 8 O at 2.35 to 2.64 Å, and lies 0.6 Å off the site, and one H atom has moved 0.9 Å towards the defect's site.", "With self-interaction taken out, the study in r²SCAN traps a hole 1.76 eV from the valence-band top, at a charge of 0. Methods can differ by half an eV or more on such a carrier, even on one structure.", "Places off the site weren't searched at a charge of −1, and so small an ion may lie lower at one. Only the nearest neighbours are listed, so longer bonds may be left out.", "HSE06 often makes so wide a gap too narrow, by a few tenths of an eV or, in the widest, by over 2 eV, so levels may lie further from one edge or both than is given, and one just inside the true gap may be missed."]}, "run_times": {"this_property": ["Our DFT code, r²SCAN single point (80 atoms, 12 k-points): 16 s on 16 vCPUs (Intel Xeon).", "Our DFT code, HSE06 single point with band energies (80 atoms, 9 k-points, bands at 2 k-points): 4.7 min on 32 vCPUs (Intel Xeon).", "Our DFT code, r²SCAN single point with band energies (80 atoms, 24 k-points, bands at 4 k-points): 43 s on 16 vCPUs (Intel Xeon).", "Our DFT code, r²SCAN DFPT Γ-point phonons, permittivity and Born charges with their ground state (80 atoms, 12 k-points): 75 min on 16 vCPUs (AMD EPYC).", "pydefect, finite-size charge corrections, 32 runs: 2 to 4 s each on 4 vCPUs, summing to 91 s.", "Its runs, timed or not, include those on the perfect crystal, and the semilocal search for the defect's structures."]}}